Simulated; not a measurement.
{"molecule": "SiH(OH)3", "what": "The cross section and rate for the ionisation of trihydroxysilane by electrons, with its polarisability, in the gas", "formula": "H4O3Si", "ligands": {"OH": "hydroxo"}, "about": "Each species is calculated as one molecule in vacuum, in its lowest form found. Molecules are chosen to fill series, and some have never been made.", "series": ["The ions of MH(OH)3, in the gas", "The ions of Si(OH)3X, in the gas", "The ions of SiHX3, in the gas", "The ions of SiH₄₋ₙ(OH)ₙ, in the gas", "The ions of SiH(OH)ₙ, in the gas"], "method": {"structure": "The lowest form found of the neutral, a singlet, from starts that the learned potential OrbMol-v2 proposed. It was relaxed in ωB97X-D3(BJ), in PySCF.", "cross_section": "The binary-encounter-Bethe (BEB) model of Kim and Rudd (Phys. Rev. A 50, 3954), a formula with no fitted constant, on the binding and kinetic energies of Hartree–Fock orbitals from PySCF 2.15.1. Those are in def2-TZVP. The level with the largest share (80%) of the orbital that ωB97X-D3(BJ)'s ion lacks is moved to ωB97M-V's vertical ionisation energy, as is any that lies above that, and the others keep Hartree–Fock's energies, which are often too deep. The rates depend strongly on those levels, so they're rougher than the peak. It's the total over all the ions that a collision gives, but leaves out excitation followed by autoionisation. Orbitals of like energies are listed together. Atoms beyond Ne have that basis uncontracted, and SBKJC core potentials, after Huo and Kim (Chem. Phys. Lett. 319, 576). Ionisation from those cores is left out.", "on_G₀W₀'s_levels": "The same sum, on ωB97X-D3(BJ)'s orbitals in that basis, with their binding energies from PySCF's G₀W₀ (density-fitted, by analytic continuation), and with no level moved. Each estimates a band of the photoelectron spectrum, without spin–orbit coupling, though beyond about 20 eV a real band often breaks up into satellites. Levels that DFT puts deeper than 40 eV only keep DFT's energies, and are marked so. A level's make-up is Löwdin's, in the free atoms' orbitals.", "dipole_and_polarisability": "ωB97M-V without its VV10 term, in PySCF, with all electrons in x2c-TZVPPall and diffuse functions. The polarisability is the electronic part alone, from the dipole in small static fields."}, "checks_against_measurements": ["On 13 measured peak cross sections of main-group molecules (etchants, CO2 and halides of Si, Ga, Ge and Sn), BEB on Hartree–Fock's levels is off by a mean of 1.54 Å² (20.6%), and it misses the limits that were set beforehand (20% in values, 50% in their differences, and 85% of those with the right sign). Its mean signed error is -9.8%, and its largest is 3.71 Å². Its differences between related molecules are 38% off, and 10 of the 11 that are clearly not zero have the right sign. On those 13, BEB on G₀W₀'s levels is off by 22.7%, and misses the limits too. On 7 more (alcohols, oxides of nitrogen and C2H2), which are too few to judge, the two are off by 12.5% and 20.6%, or 16.1% and 19.5% with a rough value for SiMe4.", "The rates, and the cross sections away from the peak, aren't checked.", "On 240 measured photoelectron bands up to 20 eV, of 50 small closed-shell molecules with no metal (matched in order), G₀W₀ is off by a mean of 0.24 eV (1.6%) and at most 1.0 eV, which passes the limit of 3% that was set beforehand. On 58 measured first bands of closed shells, many with heavy atoms, G₀W₀ is off by a mean of 0.15 eV (1.3%) and at most 0.5 eV, which passes the limit of 3% that was set beforehand. Radicals' aren't checked.", "On 16 measured polarisabilities (of hydrides, halides, three metallocenes and OsO4), ωB97M-V is off by a mean of 0.31 Å³ (3.6%), which passes the limit of 6% that was set beforehand, as do its trends. It had no case like this one, so this counts as unchecked."], "doubts": ["Some of these results are doubtful; see the notes after them."], "vertical_ionisation_energy_eV": {"ωB97M-V": 11.76, "PBE0-D3(BJ)": 11.42, "r²SCAN-D4": 11.07, "B2GP-PLYP-D3(BJ)": 11.9, "CCSD(T)": 12.11}, "Hartree–Fock_orbitals_[binding_eV,kinetic_eV,electrons]": [[13.1, 39.2, 2, "moved to the ionisation energy"], [13.7, 61.9, 2], [14.3, 59.0, 2], [14.8, 57.2, 2], [15.2, 60.0, 2], [16.0, 55.3, 2], [16.3, 42.1, 2], [19.4, 49.8, 4], [21.2, 40.8, 2], [36.3, 73.1, 4], [37.3, 67.0, 2], [559.5, 794.4, 6]], "BEB_cross_section_Å²": {"12 eV": 0.0185, "15 eV": 0.35, "20 eV": 1.72, "30 eV": 4.32, "50 eV": 6.82, "70 eV": 7.68, "100 eV": 7.86, "200 eV": 6.7, "500 eV": 4.15, "1000 eV": 2.57}, "its_peak": {"eV": 92, "Å²": 7.88}, "BEB_rate_coefficient_for_Maxwellian_electrons_m³_per_s": {"kT = 2 eV": {"value": 5.6e-17, "with_the_methods'_highest_and_lowest_ionisation_energies": [5e-17, 7.4e-17]}, "kT = 3 eV": {"value": 6.8e-16, "with_the_methods'_highest_and_lowest_ionisation_energies": [6.4e-16, 8e-16]}, "kT = 5 eV": {"value": 6.2e-15, "with_the_methods'_highest_and_lowest_ionisation_energies": [5.9e-15, 6.7e-15]}, "kT = 10 eV": {"value": 4.1e-14, "with_the_methods'_highest_and_lowest_ionisation_energies": [4e-14, 4.3e-14]}}, "on_G₀W₀'s_levels": {"G₀W₀_levels_[binding_eV,kinetic_eV,electrons,make-up]": [[12.2, 48.5, 2, "66% O 2p, 27% H 1s"], [12.3, 61.6, 2, "94% O 2p"], [12.9, 59.4, 2, "93% O 2p"], [13.4, 57.4, 2, "90% O 2p"], [13.8, 61.2, 2, "89% O 2p"], [14.5, 55.9, 2, "85% O 2p"], [15.2, 37.3, 2, "49% O 2p, 23% Si 3p"], [18.2, 51.0, 4, "72% O 2p"], [19.9, 40.4, 2, "63% O 2p"], [31.6, 73.8, 4, "74% O 2s"], [32.3, 66.6, 2, "69% O 2s"], [523.0, 793.8, 6, "100% O 1s", "DFT's"]], "BEB_cross_section_Å²": {"15 eV": 0.574, "20 eV": 2.28, "30 eV": 5.12, "50 eV": 7.83, "70 eV": 8.7, "100 eV": 8.82, "200 eV": 7.44, "500 eV": 4.58, "1000 eV": 2.82}, "its_peak": {"eV": 88, "Å²": 8.86}, "BEB_rate_coefficient_for_Maxwellian_electrons_m³_per_s": {"kT = 2 eV": 7.8e-17, "kT = 3 eV": 9.2e-16, "kT = 5 eV": 7.9e-15, "kT = 10 eV": 5e-14}, "agreement": "Its first level, at 12.16 eV, is 3% above ωB97M-V's vertical ionisation energy. Its peak is 13% above that on Hartree–Fock's levels, and its rate at kT = 3 eV is 35% above theirs."}, "in_ωB97M-V": {"dipole_moment_D": 1.58, "mean_polarisability_Å³": 5.58}, "atoms_in_ωB97X-D3(BJ)_Å": "Si 0.000 0.000 0.000; H 0.586 -1.011 -0.897; O 1.064 0.594 1.094; H 1.481 1.430 0.879; O -0.508 1.312 -0.855; H -1.095 1.166 -1.599; O -1.196 -0.790 0.786; H -1.576 -0.367 1.559", "notes_on_the_results": {"doubts": ["ωB97M-V is 0.36 eV from CCSD(T) for the vertical ionisation energy, so the main value is unsure."]}, "run_times": ["ωB97X-D3(BJ) relaxations of a neutral species, with its vibrations, and its single points in four functionals and with spin–orbit coupling, and its ions at that structure, its Hartree–Fock orbitals and its dipole in small fields, in PySCF (8 atoms): 219 s on 4 vCPUs (AMD EPYC).", "ωB97X-D3(BJ) single points of a neutral and its cation, with the neutral's Hartree–Fock orbitals and G0W0 levels, in PySCF (8 atoms): 36 s on 4 vCPUs (AMD EPYC)."]}